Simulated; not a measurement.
{"formula": "KLi2AgI4", "space_group": "I-42m", "property": "relaxed structure and formation energy", "method": {"name": "r²SCAN+rVV10", "program": "our DFT code"}, "notes": ["The values with spin–orbit coupling rest on a further run, with no atom moved. All the others leave it out. In our tests on six compounds, our DFT code and VASP differed by 0.01 eV per atom on average in the coupling's effect on the formation energy.", "The hull is built from a list of measured and predicted phases of these elements, in the same method. Most of those were relaxed by a learned potential and then loosely by DFT, which in a few left the potential's cell as it was.", "In our tests the cohesive energies of 22 transition metals missed by 0.4 eV per atom on average, and a compound carries its elements' errors in proportion.", "The formation energy is relative to bcc K, bcc Li, fcc Ag and solid I₂.", "Our list of phases has no other structure of this formula, so none was compared.", "r²SCAN+rVV10 puts Cu's and Ag's filled d levels too high, so such a compound's gap is typically 1 to 2 eV too narrow, and can close.", "With spin–orbit coupling a gap in r²SCAN+rVV10 is usually too narrow, so it needn't be nearer the real one than the gap without."], "caution": "Some of these results are doubtful; see the notes after them.", "values": {"formation_energy_eV_per_atom": -1.124, "energy_above_hull_meV_per_atom": 50, "cohesive_energy_eV_per_atom": 2.77, "band_gap_eV": 3.59, "gap_is_direct": false, "least_direct_gap_eV": 3.75, "density_g_per_cm3": 4.09, "volume_Å3_per_atom": 33.91, "magnetic_order": "none", "formation_energy_with_spin_orbit_eV_per_atom": -1.109, "band_gap_with_spin_orbit_eV": 3.49, "least_direct_gap_with_spin_orbit_eV": 3.49, "dimensions_of_bonding": 3, "is_polar": false, "nearest_neighbours_Å": {"Ag–I": 2.82, "Li–I": 2.85, "K–I": 3.46}, "neighbours": {"K": "8 I (4 at 3.46 and 4 at 3.82 Å) [KI₈ triangular dodecahedron]", "Li": "4 I at 2.85 Å [LiI₄, with angles of 94 and 150°]", "Ag": "4 I at 2.82 Å [AgI₄ tetrahedron, angles 107 to 114°]", "I": "1 Ag at 2.82 Å, 2 Li at 2.85 Å and 2 K at 3.46 and 3.82 Å"}, "lowest_mixture_of_other_formulas": [{"formula": "LiI", "space_group": "Fm-3m", "share_of_atoms": 0.5, "formation_energy_eV_per_atom": -1.365, "structure_is_from": "the Materials Project"}, {"formula": "K2AgI3", "space_group": "Pnma", "share_of_atoms": 0.375, "formation_energy_eV_per_atom": -1.221, "structure_is_from": "the Materials Project"}, {"formula": "AgI", "space_group": "P6_3mc", "share_of_atoms": 0.125, "formation_energy_eV_per_atom": -0.269, "structure_is_from": "the Materials Project"}], "energy_above_that_mixture_meV_per_atom": 50}, "structure": {"cell": {"a": 7.733, "c": 9.074}, "sites": [["K", "2a", 0, 0, 0], ["Li", "4d", 0, 0.5, 0.25], ["Ag", "2b", 0, 0, 0.5], ["I", "8i", 0.2165, 0.2165, 0.3309]], "relaxed_in": "r²SCAN+rVV10", "before_relaxation": {"source": "a calculated one from the Alexandria database", "space_group": "I-42m", "cell": {"a": 7.044, "c": 12.869}, "sites": [["K", "2a", 0, 0, 0], ["Li", "4d", 0, 0.5, 0.25], ["Ag", "2b", 0, 0, 0.5], ["I", "8i", 0.2176, 0.2176, 0.3529]]}}, "notes_on_the_results": {"notes": ["DFT reaches this structure both by itself and after a learned potential has taken the relaxation's first steps. No distortion of lower symmetry was looked for, except any that an order of spins or orbitals brings, so the crystal may be unstable against one.", "The crystal's relaxation moved far from the starting structure.", "Through its 4 I, Li shares corners with 4 Li (Li–I–Li 147°) and 4 Ag. Through its 4 I, Ag shares corners with 8 Li. That count leaves out K.", "No moments survive from a start with parallel spins.", "The band gap is indirect, from the zone-boundary point k = (0, 0, 1) to Γ. The least direct gap lies at Γ. Here k is in the reciprocal axes of the conventional cell."], "on_the_method": {"known_error": "On compounds with a large volume per atom in our tests, it missed measured formation enthalpies by 0.06 eV per atom and volumes by 1.7% on average. Its competing phases and elements may have used any of our builds. Put on one zero, their energies agreed within 0.13 meV per atom in nine of ten, but about one magnetic run in fifty ended in another state."}}, "run_times": {"relaxation_and_ground_state": ["The learned potential PET-MAD, first guess at the structure, which DFT may not use (8 atoms): 14 s on 4 vCPUs (AMD EPYC).", "Our DFT code, r²SCAN+rVV10 single point, 4 runs (8 atoms): from 9 s (3×3×3 k-mesh) to 22 s (32 k-points, spin-polarised) on 4 vCPUs (Intel Xeon), summing to 70 s.", "Our DFT code, r²SCAN+rVV10 relaxation, 3 runs (8 atoms): from 10 s (3×3×3 k-mesh, 2 steps) to 24 s (16 k-points, 10 steps) on 4 vCPUs (Intel Xeon), summing to 54 s.", "Our DFT code, r²SCAN+rVV10 single point with band energies, 2 runs (8 atoms, 45 k-points): 16 s (bands at 6 k-points) and 22 s (bands at 37 k-points) on 4 vCPUs (Intel Xeon).", "Our DFT code, r²SCAN+rVV10+SOC single point with band energies, 2 runs (8 atoms, 3×3×3 k-mesh): 5 s (with a search for the band edges over many further k-points) and 9 s (bands at 10 k-points) on 16 vCPUs.", "Together these used 15 vCPU-minutes."]}}